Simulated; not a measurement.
{"formula": "MgSb2F12", "space_group": "P-1", "property": "barrier to an ion's migration", "of": {"ion": "Mg", "charge": 2, "mechanism": "vacancy", "path": "the easiest"}, "method": {"name": "HSE06 in a supercell, on paths from nudged elastic bands in the learned potential PET-MAD", "program": "The DFT code, with UPET 0.3.1 and ASE 3.30 for the paths", "known_error": "In our tests on 21 barriers of charged defects in insulators, nearly all of them vacancies, HSE06 missed the measured one by 0.16 eV on average and was too low in 17, where r²SCAN missed by 0.13 eV."}, "notes": ["The barrier is the least energy, above the lowest form of one isolated vacancy, at which the hops that were found join into an endless path. The energy to make the vacancy, its binding to other defects, and zero-point motion are left out.", "The potential's own figures come from structures that the learned potential PET-MAD relaxed and DFT didn't. The potential was trained on r²SCAN, and has no notion of charge.", "HSE06 samples the supercell's whole zone with one special k-point.", "Within one search, any second potential only recalculates the energies, with no atom moved, and its figures aren't given here.", "The search follows a limited number of forms and hops, and can miss a lower path.", "Fixed settings of the search for hops, unless a run says otherwise: BFGS relaxes the defect's forms to 0.015 eV/Å or for 150 steps, whichever comes first. Each hop is first relaxed halfway along, in up to 5 of the roomiest ways past the atoms in between. Only hops that may bear on a barrier, and a few more, get a band, by one of those ways. Another way gets one only if its middle lies below that band's top, so a lower way can be missed. A band starts with 5 to 9 images between its ends, and has springs of 1 eV/Å² and the improved tangent. FIRE moves it to 0.3 eV/Å or for 25 steps, and then, with its top image climbing and looser limits for the others, to 0.04 eV/Å or for 80 steps. A band that passes a resting place is split there. A top image that hasn't settled is then moved on its own, by BFGS. A hop is given up if its ends relax to other places, if over 0.12 eV/Å is left on its top image, or if an atom jumps over 2.2 Å between images. In a larger cell BFGS relaxes each form and saddle to 0.01 eV/Å or for 110 steps, with a saddle kept from moving along its unstable mode, or along its band if none is found. It counts as lost there if its fastest atom's distance to one of its 4 nearest neighbours changes by over 0.3 Å. Any band still running 120 minutes into the search is stopped, and so is any relaxation at 180 minutes.", "Fixed settings of the denser bands in PET-MAD: up to 12 hops that still have no saddle, and may decide the easiest path or the barrier that was asked for, get such bands from two starts, and keep the lower. Those have 7 to 35 images between their ends, whatever number the run has set, and springs of 5 eV/Å². FIRE moves them whole for up to 250 steps, and only then do their top images climb, by BFGS. They are given up 220 minutes into the search, and in this potential the search's other two limits on time are 180 minutes longer than usual.", "Fixed settings of DFT's correction of a hop: it takes up to 10 quasi-Newton steps, which start from the potential's force constants and move no atom over 0.2 Å. They end once the next is predicted to change the energy by under 0.02 eV, or 0.06 after the last that is allowed, and that change is added. A saddle whose first forces reach 0.15 eV/Å (rms) is also tested by a step off it, if any step is left. HSE06 takes its own such steps after the semilocal functional's, from that one's geometry and force constants wherever it has settled the cell.", "The values leave out spin–orbit coupling.", "The remaining notes are on the crystal's structure and ground state.", "The gap of a halide in r²SCAN+rVV10 is typically 25 to 35% too narrow, by our tests."], "caution": "Some of these results are doubtful; see the notes after them.", "values": {"barrier_eV": 1.77, "path_crosses_the_crystal": "along a", "hops_calculated_in_DFT": [{"between": "two Mg sites", "length_Å": 4.93, "direction": "along a", "saddle_above_the_lowest_form_eV": 1.77}, {"between": "two Mg sites", "length_Å": 5.34, "direction": "along b", "saddle_above_the_lowest_form_eV": 2.07}], "neighbours_of_the_moving_ion": {"at_the_limiting_saddle": "5 F at 1.82 to 2.12 Å", "nearest_other_atom_there": "F at 2.71 Å", "nearest_F_there_had_they_not_moved": "1.50 to 2.42 Å", "nearest_F_when_it_is_on_its_lattice_site": "6 at 1.99 Å"}, "by_the_learned_potential_alone": {"barrier_without_size_correction_eV": null, "energies_along_the_limiting_hop_without_size_correction_eV": [0.0, 0.31, 1.09, 1.44, 1.15, 0.98, 1.12, 1.31, 0.97, 0.32, 0.0], "limiting_hop_bows_by_Å": 1.4}}, "structure": {"cell": {"a": 4.933, "b": 5.337, "c": 8.507, "alpha": 74.33, "beta": 89.59, "gamma": 63}, "sites": [["Mg", "1a", 0, 0, 0], ["Sb", "2i", 0.2654, 0.5104, 0.7337], ["F", "2i", 0.0092, 0.7339, 0.8724], ["F", "2i", 0.0345, 0.2604, 0.4468], ["F", "2i", 0.0737, 0.26, 0.807], ["F", "2i", 0.4502, 0.7464, 0.0636], ["F", "2i", 0.4575, 0.7456, 0.7112], ["F", "2i", 0.4617, 0.7467, 0.3708]], "relaxed_in": "r²SCAN+rVV10", "starting_structure": "a guess, made by putting other elements into another crystal's structure, and relaxing or resizing it with learned potentials"}, "ground_state": {"method": "r²SCAN+rVV10", "program": "dft", "energy_above_hull_meV_per_atom": 0, "magnetic_order": "none"}, "notes_on_the_results": {"notes": ["The supercell has 60 atoms and repeats every 9.8 Å, with the crystal's lattice held. The vacancy is made by removing Mg²⁺, against a uniform background charge, so no polaron goes with it. The lattice is r²SCAN+rVV10's, and HSE06's own could give another barrier. Nothing is added to HSE06 for the dispersion forces that the ground state's method has. The potential has no notion of charge, so its own energies may be those of another charge.", "The barrier isn't corrected for the strain between the defect and its periodic copies, which is often worth 0.1 eV. The potential's correction, from a cell of 300 atoms (14.7 Å), wasn't applied, since its energies shift there against each other by up to 0.41 eV, which is more than strain would explain, so the cell's size may matter more than usual. With the larger cell's energies, the potential's own barrier would go from 1.44 to 1.03 eV. No elastic band was run there, and its forms and saddles were only relaxed again, so one of them may have turned into another. By a sum over point charges, the charge's interaction with its copies makes the barrier too high by about 1.9 eV divided by the static permittivity, which wasn't calculated.", "In the potential, and before any correction for the cell's size, the limiting hop has a resting place on the way, 0.45 eV below the saddle.", "For comparison, r²SCAN+rVV10 by the DFT code puts the limiting saddle 1.80 eV above the same form of the vacancy, in the same supercell, where HSE06 has 1.77.", "On the vacancy as r²SCAN+rVV10 had relaxed it, HSE06 found forces of 0.25 eV/Å (rms), and took 1 step, which moved atoms by up to 0.04 Å. On the saddle as r²SCAN+rVV10 had relaxed it, HSE06 found forces of 0.26 eV/Å (rms), and took 1 step, which moved atoms by up to 0.06 Å.", "Of 3 candidate hops, the potential has a finished band for each. With no correction for the cell's size, it has the limiting hop's top at 1.44 eV. The lowest hop that this calculation left to the potential is one of 5.38 Å along [1 −1 0], with its top at 2.02 eV by a path that bows 2.2 Å.", "The potential's own barrier has no value, since the top of a hop that may decide the barrier changes from 1.44 to 1.03 eV between supercells of 60 and 300 atoms. Taken as they stand, its energies give 1.44 eV in this supercell."]}, "run_times": {"this_property": ["HSE06 single point, 9 runs: from 7 s (15 atoms, 18 k-points) to 24 s (59 atoms, 1 k-point, charged cell) on 16 vCPUs (AMD EPYC), summing to 3.0 min.", "r²SCAN+rVV10 single point, 9 runs: from 10 s (15 atoms, 18 k-points) to 14 s (59 atoms, 1 k-point, charged cell) on 4 vCPUs, summing to 1.8 min.", "The learned potential PET-MAD, relaxations and nudged elastic bands for a vacancy's hops, then single points of the smaller cell in PET-OMat (59 atoms, at least 3 paths, minima and saddles relaxed again with 299 atoms): 23 min on 16 vCPUs (AMD EPYC).", "The learned potential PET-MAD, finite-difference Hessian to precondition DFT's steps, 3 runs (59 atoms): 43 to 64 s each on 4 vCPUs, summing to 2.6 min.", "Together these used 7.3 vCPU-hours."]}}